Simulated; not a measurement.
{"formula": "C8H10Br3Cu2NO2", "space_group": "P-1", "property": "orbital make-up of the electronic states", "method": {"name": "r²SCAN+rVV10, with Löwdin's projections of the states", "program": "our DFT code", "known_error": "In our tests on 61 crystals, our DFT code and VASP agreed within 0.05 eV on a centre and 1 point on a share nine times in ten, but another choice of orbitals often changes a share by 10 to 60% of itself, and typically moves a centre by 0.1 eV, or by 0.3 for an early metal's d and 0.7 for a metal's p."}, "notes": ["Our DFT code projects the states on free atoms' orbitals, made orthogonal by Löwdin's method, and our own script averages over energy, so counts and shares are approximate.", "A shell's centre is the mean energy of the middle 80% of its filled states, over all its element's atoms, and its marks are the means around their 10% and 90% points. Its count includes its share of the bonds, so a formally empty shell has one too.", "Energies are from the valence-band top, and states are counted down to −12 eV. A shell may have gaps between its marks, so its centre is a mean and needn't be a level. Weight in a distant band can pull a mark far out, and the centre too.", "The shares of the highest filled and the lowest empty state are means over any states that are degenerate with them. Those within 0.3 eV can differ, since a flatter band nearby can outweigh that state.", "The rest of the states lies in shells that aren't named, such as most elements' outer s, or in no orbital, as between the atoms. Most metals' empty p shells aren't projected on, so their neighbours' counts and shares take in part of that weight.", "These states are calculated without spin–orbit coupling, which would split Br 4p.", "The remaining notes are on the crystal's structure and ground state.", "r²SCAN binds monovalent Cu in halides too weakly against divalent Cu and the metal, by 0.3 to 0.5 eV for each Cu atom in our tests against measurement. So it makes the real CuCl, CuBr and CuI unstable, and halides with less Cu too stable.", "r²SCAN+rVV10 puts Cu's and Ag's filled d levels too high, so such a compound's gap is typically 0.6 to 1.1 eV too narrow, and can close."], "caution": "Some of these results are doubtful; see the notes after them.", "structure": {"cell": {"a": 7.763, "b": 8.517, "c": 10.116, "alpha": 86.56, "beta": 71.36, "gamma": 79.53}, "sites": [["N", "2i", 0.1463, 0.0196, 0.2588], ["H", "2i", 0.0763, 0.8715, 0.1364], ["H", "2i", 0.1291, 0.7133, 0.5039], ["H", "2i", 0.2035, 0.1767, 0.3807], ["H", "2i", 0.2624, 0.0324, 0.7568], ["H", "2i", 0.2691, 0.2775, 0.6446], ["H", "2i", 0.2932, 0.427, 0.5123], ["H", "2i", 0.3398, 0.4577, 0.6714], ["H", "2i", 0.3807, 0.8521, 0.2569], ["H", "2i", 0.3646, 0.9147, 0.0903], ["H", "2i", 0.4236, 0.0468, 0.1943], ["Cu", "2i", 0.0577, 0.585, 0.068], ["Cu", "2i", 0.3642, 0.4354, 0.0674], ["C", "2i", 0.0215, 0.9608, 0.2179], ["C", "2i", 0.0907, 0.8064, 0.5814], ["C", "2i", 0.0939, 0.1349, 0.3559], ["C", "2i", 0.164, 0.9854, 0.722], ["C", "2i", 0.222, 0.8682, 0.6195], ["C", "2i", 0.3432, 0.9545, 0.1954], ["C", "2i", 0.3459, 0.3712, 0.5947], ["C", "2i", 0.4239, 0.8109, 0.5572], ["O", "2i", 0.4604, 0.6954, 0.465], ["O", "2i", 0.4605, 0.1345, 0.4118], ["Br", "2i", 0.1275, 0.5449, 0.2852], ["Br", "2i", 0.2047, 0.2624, 0.9718], ["Br", "2i", 0.3493, 0.6817, 0.9004]], "relaxed_in": "r²SCAN+rVV10", "starting_structure": "a measured one from the Crystallography Open Database"}, "values": {"filled_shells": {"N 2p": {"electrons_per_atom": 2.4, "centre_eV": -7.95, "lower_mark_eV": -9.9, "upper_mark_eV": -4.4}, "H 1s": {"electrons_per_atom": 0.6, "centre_eV": -7.43, "lower_mark_eV": -10.3, "upper_mark_eV": -5.2}, "Cu 3d": {"electrons_per_atom": 9.8, "centre_eV": -1.38, "lower_mark_eV": -3.4, "upper_mark_eV": -0.5}, "C 2p": {"electrons_per_atom": 2.5, "centre_eV": -7.22, "lower_mark_eV": -10.3, "upper_mark_eV": -4.1}, "O 2p": {"electrons_per_atom": 4.3, "centre_eV": -6.03, "lower_mark_eV": -9.7, "upper_mark_eV": -3.4}, "Br 4p": {"electrons_per_atom": 5.6, "centre_eV": -3.55, "lower_mark_eV": -5.1, "upper_mark_eV": -1.1}}, "shares_within_0.3_eV_of_the_valence_band_top_percent": {"Cu 3d": 71, "Br 4p": 26, "C 2p": 1, "the rest": 2}, "shares_within_0.3_eV_of_the_conduction_band_bottom_percent": {"C 2p": 63, "N 2p": 18, "O 2p": 12, "H 1s": 2, "Br 4p": 2, "Cu 3d": 1, "the rest": 3}, "shares_of_the_highest_filled_state_percent": {"Cu 3d": 70, "Br 4p": 28, "the rest": 1}, "shares_of_the_lowest_empty_state_percent": {"C 2p": 61, "N 2p": 17, "O 2p": 12, "H 1s": 2, "Cu 3d": 2, "Br 4p": 2, "the rest": 3}}, "ground_state": {"method": "r²SCAN+rVV10", "program": "our DFT code", "energy_above_hull_meV_per_atom": 188, "magnetic_order": "none"}, "notes_on_the_results": {"notes": ["What a shell has below the lowest energy that is counted, as in the 2s bands of N, O and F, is left out, so its count can be short. That limit may run through a band here, so the marks and centres of H 1s and C 2p may depend on it.", "The remaining notes are on the crystal's structure and ground state.", "Its volume ends 7% smaller than in the measured structure from which it began. The calculation leaves out thermal and zero-point expansion."]}, "run_times": {"this_property": ["Our DFT code, r²SCAN+rVV10 single point with density of states (52 atoms, 48 k-points, 336-point k-mesh for the density of states): 2.4 min on 16 vCPUs (AMD EPYC)."]}}